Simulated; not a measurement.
{"material": "amorphous Al₅₁Ti₄₀Mg₉ oxide", "family": "amorphous high-κ oxides", "design": {"base": "Al", "second": "Mg", "second_percent": 9, "third": "Ti", "third_percent": 40, "fourth": null, "fourth_percent": 0, "nitrogen": 0}, "nominal_atomic_percent": {"Al": 19.21, "Mg": 3.39, "O": 62.34, "Ti": 15.07}, "method": "One cell of this glass, which learned potentials quenched from the melt and DFT then relaxed. One cell's values scatter about the glass's. Springs kept the hot anions from pairing. So fast a quench leaves more disorder than a real glass has, and the composition may really crystallise or unmix. VASP then calculated the cells in r²SCAN+rVV10 at one k-point, without spin. A cell counts as relaxed if no force is over 0.15 eV/Å. A learned potential proposes how the ions follow a strain or a field, and directions in which it slides are pinned. That can leave one cell's modulus a fifth too high. The moduli are Voigt's averages, an upper bound. Neighbours are counted within 1.32 times the cation's usual distance to its three nearest anions, and their means are over the cations. The mean bond length averages each kind of bond's median. The formation energy is from the elements' crystals and molecules, whose runs had their own cutoff and k-meshes, with no correction. The electrons' responses are plain r²SCAN's. The spectrum is of independent electrons on a finer mesh, with the empty bands raised by HSE06's shift. Tauc's line is fitted where α is 30,000 to 200,000 per cm, and no gap is given where it ends well below the cells' lowest transitions. The index is at 633 nm, from ε∞ in a finite field, with that spectrum's dispersion.", "check_against_measurements": {"summary": "Against measurements on dense films and bulk glasses of oxides and oxynitrides, this method's mean error, and its root-mean-square error in a change, were: density 1% low and 5% (45 cases); Young's modulus 18% low and 21% (29 cases); index 1% high and 3% (34 cases); dielectric constant κ 3% low and 37% (76 cases); Tauc gap 13% low and 23% (31 cases, and 1 with no value). Over amorphous materials of all sorts, they were 1% high and 2% for 50 bond lengths, and 1% high and 13% for 53 coordination numbers. No formation energy or thermal conductivity was compared.", "properties": {"density": {"bar": "met", "least_change_taken_as_resolved": "12%"}, "Young's modulus": {"bar": "missed, with an error in a change of 21% (23% among films), against a bar of 11% and 64% for predicting no change", "least_change_taken_as_resolved": "26%"}, "refractive index": {"bar": "missed, with an error in a change of 4.1% among films, against a bar of 3.5% and 19% for predicting no change", "least_change_taken_as_resolved": "7%"}, "dielectric constant κ": {"bar": "missed, with an error in a change of 37% (45% among films), against a bar of 15% and 90% for predicting no change", "least_change_taken_as_resolved": "57%"}, "Tauc gap": {"bar": "missed, with an error in a change of 23%, against a bar of 9% and 39% for predicting no change", "least_change_taken_as_resolved": "26%"}, "mean bond length": {"bar": "missed, with an error in a change of 2.7% among films, against a bar of 2% and 22% for predicting no change", "least_change_taken_as_resolved": "4%"}, "mean coordination number": {"bar": "missed, with an error in a change of 13% (15% among films), against a bar of 10% and 69% for predicting no change", "least_change_taken_as_resolved": "17%"}}}, "atoms_in_the_cell": {"Al": 20, "Mg": 3, "O": 63, "Ti": 15}, "density_g_per_cm3": 3.608, "youngs_modulus_gpa": 146.741, "mean_coordination": 5.184, "mean_bond_length_angstrom": 1.894, "formation_energy_ev_per_atom": -3.221, "bulk_modulus_gpa": 119.183, "shear_modulus_gpa": 56.666, "failures": [], "structure_from_the_learned_potential": {"cubic_cell_side_angstrom": 10.238, "positions_angstrom": {"Al": [[0.966, 6.938, 0.257], [8.058, 2.926, 1.301], [2.301, 4.41, 1.321], [1.846, 6.909, 7.764], [4.617, 1.263, 5.998], [3.838, 8.258, 3.184], [9.972, 9.115, 9.523], [5.973, 0.809, 3.185], [9.345, 2.812, 6.889], [8.693, 0.291, 1.836], [1.043, 5.056, 5.798], [5.354, 1.596, 0.506], [2.33, 2.697, 5.498], [0.437, 2.094, 9.933], [2.917, 8.617, 5.789], [3.511, 5.873, 4.813], [1.275, 4.356, 8.736], [9.96, 8.77, 6.806], [3.076, 1.955, 2.949], [8.92, 5.901, 7.364]], "Mg": [[7.372, 3.637, 8.656], [2.108, 0.349, 7.754], [0.962, 9.864, 4.24]], "O": [[3.291, 7.919, 7.505], [6.535, 6.644, 0.599], [2.775, 9.27, 4.11], [9.362, 1.776, 0.772], [4.644, 4.811, 3.629], [4.887, 7.808, 9.596], [5.114, 7.109, 2.489], [0.552, 3.246, 5.803], [9.912, 0.683, 3.1], [8.612, 4.245, 0.068], [0.186, 2.881, 8.342], [9.111, 9.639, 5.387], [0.941, 0.446, 9.43], [8.542, 9.721, 0.216], [1.321, 9.503, 6.252], [1.898, 6.063, 9.343], [0.445, 5.447, 7.48], [4.34, 7.562, 4.933], [7.358, 6.488, 4.445], [1.49, 3.495, 0.049], [8.929, 6.257, 2.39], [1.137, 5.782, 1.54], [2.611, 4.418, 5.254], [6.902, 2.235, 10.087], [7.372, 1.426, 2.294], [4.018, 2.263, 4.603], [9.498, 7.113, 10.141], [0.661, 8.149, 8.266], [2.805, 4.295, 7.884], [5.913, 10.127, 0.204], [7.033, 4.445, 2.026], [1.986, 6.697, 5.924], [7.768, 6.129, 8.706], [8.921, 9.662, 8.034], [3.977, 4.904, 0.956], [6.333, 10.153, 7.778], [2.229, 3.442, 2.707], [7.085, 3.867, 4.588], [4.135, 9.868, 6.437], [6.895, 8.814, 5.355], [8.031, 1.752, 7.742], [8.02, 9.071, 2.782], [5.933, 7.469, 7.411], [1.651, 1.558, 4.301], [2.581, 6.673, 3.424], [5.307, 9.468, 2.808], [3.451, 10.005, 9.141], [10.135, 5.368, 4.45], [8.834, 1.818, 5.418], [5.391, 2.742, 6.762], [0.109, 8.098, 3.74], [6.22, 0.968, 4.994], [3.023, 1.89, 6.933], [0.982, 8.65, 0.663], [4.797, 1.803, 2.193], [9.096, 7.283, 6.333], [4.185, 2.27, 9.626], [5.079, 5.41, 5.951], [8.37, 4.277, 7.034], [9.194, 3.401, 2.887], [3.54, 8.608, 1.339], [2.358, 0.88, 1.669], [5.561, 4.605, 8.744]], "Ti": [[4.21, 3.295, 8.189], [5.45, 8.462, 1.099], [4.662, 9.029, 8.148], [8.435, 8.163, 4.215], [8.261, 4.915, 3.574], [2.408, 9.857, 0.489], [0.754, 6.5, 3.255], [6.045, 7.224, 5.602], [10.066, 2.208, 4.016], [5.304, 5.356, 2.011], [7.664, 0.367, 6.114], [8.31, 5.954, 0.6], [5.984, 6.362, 8.931], [5.423, 3.839, 5.115], [7.531, 0.464, 9.086]]}}, "structure_relaxed_by_dft": {"cubic_cell_side_angstrom": 10.248, "positions_angstrom": {"Al": [[0.977, 6.944, 0.261], [8.053, 2.93, 1.307], [2.3, 4.413, 1.321], [1.841, 6.914, 7.766], [4.611, 1.267, 5.998], [3.84, 8.264, 3.19], [9.976, 9.1, 9.552], [5.969, 0.827, 3.184], [9.354, 2.806, 6.899], [8.695, 0.299, 1.852], [1.049, 5.052, 5.804], [5.346, 1.609, 0.49], [2.329, 2.698, 5.494], [0.426, 2.094, 9.946], [2.925, 8.625, 5.804], [3.518, 5.876, 4.812], [1.276, 4.353, 8.741], [9.962, 8.783, 6.83], [3.072, 1.957, 2.94], [8.926, 5.903, 7.36]], "Mg": [[7.376, 3.609, 8.661], [2.099, 0.37, 7.77], [0.961, 9.869, 4.246]], "O": [[3.289, 7.931, 7.522], [6.547, 6.61, 0.605], [2.77, 9.27, 4.12], [9.359, 1.781, 0.777], [4.659, 4.827, 3.619], [4.932, 7.842, 9.613], [5.11, 7.122, 2.465], [0.552, 3.25, 5.812], [9.926, 0.674, 3.104], [8.62, 4.248, 0.053], [0.193, 2.871, 8.346], [9.119, 9.653, 5.415], [0.939, 0.443, 9.449], [8.552, 9.725, 0.238], [1.317, 9.516, 6.266], [1.893, 6.063, 9.347], [0.443, 5.455, 7.484], [4.351, 7.56, 4.933], [7.374, 6.517, 4.429], [1.481, 3.497, 0.051], [8.94, 6.226, 2.371], [1.145, 5.789, 1.544], [2.618, 4.416, 5.245], [6.902, 2.252, 10.109], [7.377, 1.437, 2.313], [4.015, 2.251, 4.588], [9.516, 7.142, 10.157], [0.659, 8.154, 8.278], [2.8, 4.301, 7.875], [5.931, 10.158, 0.201], [7.037, 4.417, 2.026], [1.995, 6.697, 5.929], [7.788, 6.17, 8.703], [8.922, 9.657, 8.066], [3.975, 4.91, 0.951], [6.346, 10.154, 7.783], [2.237, 3.448, 2.706], [7.096, 3.888, 4.602], [4.152, 9.873, 6.435], [6.898, 8.827, 5.385], [8.038, 1.745, 7.765], [8.029, 9.087, 2.801], [5.915, 7.466, 7.413], [1.642, 1.558, 4.304], [2.592, 6.683, 3.42], [5.312, 9.483, 2.824], [3.461, 10.021, 9.145], [10.145, 5.381, 4.459], [8.839, 1.816, 5.43], [5.402, 2.74, 6.757], [0.107, 8.094, 3.759], [6.22, 0.971, 4.997], [3.031, 1.889, 6.926], [1.002, 8.652, 0.671], [4.791, 1.805, 2.178], [9.101, 7.294, 6.335], [4.193, 2.29, 9.611], [5.087, 5.408, 5.955], [8.381, 4.274, 7.051], [9.203, 3.397, 2.9], [3.553, 8.642, 1.34], [2.352, 0.882, 1.674], [5.585, 4.612, 8.74]], "Ti": [[4.224, 3.321, 8.176], [5.457, 8.484, 1.119], [4.67, 9.042, 8.15], [8.445, 8.191, 4.246], [8.278, 4.921, 3.572], [2.408, 9.876, 0.481], [0.764, 6.505, 3.264], [6.059, 7.226, 5.609], [10.065, 2.198, 4.029], [5.319, 5.355, 1.992], [7.643, 0.366, 6.13], [8.326, 5.957, 0.581], [6.005, 6.373, 8.941], [5.423, 3.845, 5.105], [7.544, 0.453, 9.116]]}}, "run_times": ["melt and quench on the learned potential PET-MAD-S 1.6 (with VASP's single points, to correct its pressure), 6 runs (98 to 101 atoms): 6,552 to 9,661 s each on 4 vCPUs (AMD EPYC).", "r²SCAN+rVV10 relaxation in VASP, 6 runs (98 to 101 atoms): 398 to 1,717 s each on 16 vCPUs (AMD EPYC, Intel Xeon).", "r²SCAN response to a field in VASP, 4 runs (98 to 101 atoms): 1,556 to 1,748 s each on 16 vCPUs (AMD EPYC, Intel Xeon).", "r²SCAN+rVV10 force constants in VASP, 4 runs (98 to 101 atoms): 531 to 1,385 s each on 16 vCPUs (AMD EPYC, Intel Xeon).", "r²SCAN+rVV10 elastic constants in VASP, 6 runs (98 to 101 atoms): 871 to 2,352 s each on 16 vCPUs (AMD EPYC, Intel Xeon).", "HSE06 levels in VASP, 4 runs (98 to 101 atoms): 184 to 358 s each on 16 vCPUs (AMD EPYC).", "r²SCAN optical spectrum in VASP, 4 runs (98 to 101 atoms): 507 to 748 s each on 16 vCPUs (AMD EPYC)."]}